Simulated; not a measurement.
{"formula": "Cs3Y3ZrS8", "space_group": "R-3m", "property": "relaxed structure and formation energy", "method": {"name": "r²SCAN+rVV10", "program": "dft"}, "notes": ["A learned potential took the relaxation's first steps, and DFT finished it. No distortion of lower symmetry was looked for, except any that an order of spins or orbitals brings, so the crystal may be unstable against one.", "The hull is built from a list of measured and predicted phases of these elements, in the same method. Most of those were relaxed by a learned potential and then loosely by DFT, which in a few left the potential's cell as it was.", "In our tests the cohesive energies of 22 transition metals missed by 0.4 eV per atom on average, and a compound carries its elements' errors in proportion.", "A label such as S1 counts that element's sites, in the structure's order.", "The formation energy is relative to bcc Cs, hcp Y (ferromagnetic in r²SCAN+rVV10, unlike the real metal; the moments lower that metal by about 40 meV per Y atom), ω-Zr (lower in r²SCAN+rVV10 than its usual form) and orthorhombic S₈.", "Our list of phases has no other structure of this formula, so none was compared.", "The gap in r²SCAN+rVV10 is typically 20 to 30% too narrow, by our tests."], "values": {"formation_energy_eV_per_atom": -2.118, "energy_above_hull_meV_per_atom": 4, "cohesive_energy_eV_per_atom": 5.18, "band_gap_eV": 2.11, "gap_is_direct": true, "least_direct_gap_eV": 2.11, "density_g_per_cm3": 3.8, "volume_Å3_per_atom": 29.52, "magnetic_order": "none", "dimensions_of_bonding": 3, "is_polar": false, "nearest_neighbours_Å": {"Zr–S": 2.61, "Y–S": 2.73, "Cs–S": 3.45}, "neighbours": {"Cs": "6 S (4 at 3.45 and 2 at 3.46 Å)", "Y": "6 S (2 at 2.73 and 4 at 2.75 Å) [YS₆ octahedron, angles 82 to 98°]", "Zr": "6 S at 2.61 Å [ZrS₆ octahedron]", "S1": "3 Y at 2.73 Å and 3 Cs at 3.46 Å", "S2": "1 Zr at 2.61 Å, 2 Y at 2.75 Å and 2 Cs at 3.45 Å"}, "shortest_distances_of_other_pairs_Å": {"Cs–Cs": 3.96, "Y–Y": 3.96, "Y–Zr": 3.96}, "lowest_mixture_of_other_formulas": [{"formula": "Cs2Y2ZrS6", "space_group": "C2/m", "share_of_atoms": 0.733, "formation_energy_eV_per_atom": -2.101, "structure_is_from": "Alexandria"}, {"formula": "CsYS2", "space_group": "P6_3/mmc", "share_of_atoms": 0.267, "formation_energy_eV_per_atom": -2.181, "structure_is_by_analogy": true}], "energy_above_that_mixture_meV_per_atom": 4}, "structure": {"cell": {"a": 7.923, "c": 24.435}, "sites": [["Cs", "9d", 0.5, 0, 0.5], ["Y", "9e", 0.5, 0, 0], ["Zr", "3a", 0, 0, 0], ["S", "6c", 0, 0, 0.2727], ["S", "18h", 0.1584, 0.8416, 0.0589]], "relaxed_in": "r²SCAN+rVV10", "before_relaxation": {"source": "a calculated one from the Alexandria database", "space_group": "R-3m", "cell": {"a": 7.999, "c": 24.656}, "sites": [["Cs", "9d", 0.5, 0, 0.5], ["Y", "9e", 0.5, 0, 0], ["Zr", "3a", 0, 0, 0], ["S", "6c", 0, 0, 0.273], ["S", "18h", 0.1584, 0.8416, 0.0585]]}}, "notes_on_the_results": {"notes": ["Through its 6 S, Y shares edges with 4 Y and 2 Zr. Through its 6 S, Zr shares edges with 6 Y. That count leaves out Cs.", "The relaxed crystal is itself among the listed phases, one from Alexandria.", "No moments survive from a start with parallel spins.", "The band gap is direct, at Γ."], "on_the_method": {"known_error": "On compounds with a large volume per atom in our tests, it missed measured formation enthalpies by 0.06 eV per atom and volumes by 1.7% on average. Its competing phases and elements may have used any of our builds. Put on one zero, their energies agreed within 0.13 meV per atom in nine of ten, but about one magnetic run in fifty ended in another state."}}, "run_times": {"relaxation_and_ground_state": ["The learned potential PET-MAD, first guess at the structure, which DFT may not use (15 atoms): 12 s on 4 vCPUs (AMD EPYC).", "r²SCAN+rVV10 single point, 2 runs (15 atoms): 15 s (108 k-points) and 23 s (25 k-points, spin-polarised) on 4 vCPUs (Intel Xeon).", "r²SCAN+rVV10 relaxation (15 atoms, 25 k-points, 5 steps): 7 s on 16 vCPUs (Intel Xeon).", "r²SCAN+rVV10 single point with band energies (15 atoms, 25 k-points, bands at 20 k-points): 5 s on 16 vCPUs (Intel Xeon).", "r²SCAN+rVV10 single point with band energies (15 atoms, 25 k-points, bands at 7 k-points): 8 s on 4 vCPUs (AMD EPYC).", "Together these used 7.1 vCPU-minutes."]}}